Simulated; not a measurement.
{"formula": "Ir2SnSi", "space_group": "Pmmn", "property": "relaxed structure and formation energy", "method": {"name": "r²SCAN", "program": "our DFT code", "known_error": "On alloys and other crystals with few anions or none in our tests, it missed measured formation enthalpies by 0.05 eV per atom and volumes by 1.5% on average. Its competing phases and elements may have used one too. Put on one zero, their energies agreed within 0.13 meV per atom in nine of ten, but about one magnetic run in fifty ended in another state."}, "notes": ["A learned potential took the relaxation's first steps, and DFT finished it. No distortion of lower symmetry was looked for, except any that an order of spins or orbitals brings, so the crystal may be unstable against one.", "The values with spin–orbit coupling rest on a further run, with no atom moved. All the others leave it out. In our tests on six compounds, our DFT code and VASP differed by 0.01 eV per atom on average in the coupling's effect on the formation energy.", "The hull is built from a list of measured and predicted phases of these elements, in the same method. Most of those were relaxed by a learned potential and then loosely by DFT, which in a few left the potential's cell as it was.", "In our tests the cohesive energies of 22 transition metals missed by 0.4 eV per atom on average, and a compound carries its elements' errors in proportion.", "The states at the Fermi level are averaged over about 0.1 eV.", "The formation energy is relative to fcc Ir, grey Sn and diamond Si.", "Our list of phases has no other structure of this formula, so none was compared.", "r²SCAN puts grey tin, the reference for Sn, about 0.1 eV per atom too far below white tin, the metal (against the real difference in Mehl et al., arXiv:2010.07168). So a metal's formation energy can be about 0.1 eV too high for each Sn atom, as our fit to measured intermetallics also finds, with a wide scatter. That changes its energy above the hull only where elemental Sn is a competing phase."], "values": {"formation_energy_eV_per_atom": -0.535, "energy_above_hull_meV_per_atom": 2, "cohesive_energy_eV_per_atom": 6.08, "band_gap_eV": 0.0, "states_at_fermi_level_per_eV_per_atom": 0.25, "unenhanced_sommerfeld_coefficient_mJ_per_K2_per_mol_of_atoms": 0.59, "density_g_per_cm3": 13.15, "volume_Å3_per_atom": 16.77, "magnetic_order": "none", "formation_energy_with_spin_orbit_eV_per_atom": -0.504, "band_gap_with_spin_orbit_eV": 0.0, "states_at_fermi_level_with_spin_orbit_per_eV_per_atom": 0.26, "dimensions_of_bonding": 3, "is_polar": false, "nearest_neighbours_Å": {"Ir–Si": 2.4, "Ir–Sn": 2.77}, "neighbours": {"Ir": "3 Si at 2.40 Å, 3 Sn (2 at 2.77 and 1 at 2.79 Å) and 4 Ir (1 at 2.80, 1 at 2.84 and 2 at 3.11 Å)", "Sn": "6 Ir (4 at 2.77 and 2 at 2.79 Å)", "Si": "6 Ir at 2.40 Å [distorted trigonal prism]"}, "shortest_distances_of_other_pairs_Å": {"Sn–Si": 3.46, "Sn–Sn": 3.51, "Si–Si": 3.66}, "lowest_mixture_of_other_formulas": [{"formula": "Ir3Si2", "space_group": "P-3m1", "share_of_atoms": 0.625, "formation_energy_eV_per_atom": -0.68, "structure_is_by_analogy": true}, {"formula": "IrSn2", "space_group": "Fm-3m", "share_of_atoms": 0.375, "formation_energy_eV_per_atom": -0.298, "structure_is_from": "the Materials Project"}], "energy_above_that_mixture_meV_per_atom": 2}, "structure": {"origin_choice": 2, "cell": {"a": 3.751, "b": 5.635, "c": 6.349}, "sites": [["Ir", "4e", 0.25, 0.0016, 0.1951], ["Sn", "2a", 0.25, 0.25, 0.5747], ["Si", "2b", 0.25, 0.75, 0.8905]], "relaxed_in": "r²SCAN", "before_relaxation": {"source": "a calculated one from the Open Quantum Materials Database", "space_group": "Pmmn", "origin_choice": 2, "cell": {"a": 3.776, "b": 5.673, "c": 6.41}, "sites": [["Ir", "4e", 0.25, 0.0016, 0.1952], ["Sn", "2a", 0.25, 0.25, 0.5749], ["Si", "2b", 0.25, 0.75, 0.8912]]}}, "notes_on_the_results": {"notes": ["The relaxed crystal is itself among the listed phases, one from OQMD.", "No lower state came from starting with parallel spins."]}, "run_times": {"relaxation_and_ground_state": ["The learned potential PET-MAD, first guess at the structure, which DFT may not use (8 atoms): 10 s on 4 vCPUs (Intel Xeon).", "Our DFT code, r²SCAN single point, 5 runs (8 atoms): from 4 s (72 k-points, spin-polarised) to 22 s (672 k-points) on 4 vCPUs, summing to 62 s.", "Our DFT code, r²SCAN relaxation (8 atoms, 280 k-points, 6 steps): 10 s on 16 vCPUs (AMD EPYC).", "Our DFT code, r²SCAN relaxation (8 atoms, 672 k-points, 4 steps): 40 s on 4 vCPUs (Intel Xeon Platinum 8488C).", "Our DFT code, r²SCAN single point with band energies (8 atoms, 324 k-points, bands at 300 k-points): 8 s on 16 vCPUs (AMD EPYC).", "Our DFT code, r²SCAN single point with density of states (8 atoms, 160 k-points, 1,280-point k-mesh for the density of states): 7 s on 4 vCPUs (AMD EPYC 9R45).", "Our DFT code, r²SCAN+SOC single point with density of states (8 atoms, 160 k-points, 1,280-point k-mesh for the density of states): 44 s on 4 vCPUs (AMD EPYC 9R45).", "Together these used 16 vCPU-minutes."]}}